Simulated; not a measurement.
{"formula": "Fr2RbAmCl6", "space_group": "Fm-3m", "property": "orbital make-up of the electronic states", "method": {"name": "r²SCAN+rVV10, with Löwdin's projections of the states", "program": "our DFT code", "known_error": "In our tests on 61 crystals, our DFT code and VASP agreed within 0.05 eV on a centre and 1 point on a share nine times in ten, but another choice of orbitals often changes a share by 10 to 60% of itself, and typically moves a centre by 0.1 eV, or by 0.3 for an early metal's d and 0.7 for a metal's p."}, "notes": ["Our DFT code projects the states on free atoms' orbitals, made orthogonal by Löwdin's method, and our own script averages over energy, so counts and shares are approximate.", "A shell's centre is the mean energy of the middle 80% of its filled states, over all its element's atoms, and its marks are the means around their 10% and 90% points. Its count includes its share of the bonds, so a formally empty shell has one too.", "Energies are from the valence-band top, and states are counted down to −12 eV, or −17 for Rb 4p, Am 6d and Cl 3p. A shell may have gaps between its marks, so its centre is a mean and needn't be a level. Weight in a distant band can pull a mark far out, and the centre too.", "In reality the 5f states of Am are much changed by spin–orbit coupling and by correlation, which are left out, so their figures are only a rough guide.", "The shares of the highest filled and the lowest empty state are means over any states that are degenerate with them. Those within 0.3 eV can differ, since a flatter band nearby can outweigh that state.", "The rest of the states lies in shells that aren't named, such as most elements' outer s, or in no orbital, as between the atoms. Most metals' empty p shells aren't projected on, so their neighbours' counts and shares take in part of that weight.", "The d shell of Am is wide enough to take in part of the neighbours' states, so its weight in the filled states can be too high.", "These states are calculated without spin–orbit coupling, which would split Rb 4p.", "The remaining notes are on the crystal's structure and ground state.", "Nearly all the compounds of Am and Fr from which the hull is built are copies of like elements' compounds, so a missing competing phase is likelier than usual.", "A partly filled 5f shell has several states in r²SCAN, and a calculation can end in one that is up to 0.1 eV per atom above the lowest, with another gap and another ranking of the magnetic orders. In our tests against measurement, r²SCAN bound trivalent americium too weakly, by about 0.8 eV for each Am atom, and tetravalent by 0.4. So it can make americium divalent where it really isn't.", "The ground state's moments on americium are the spins alone, without the orbital moments that spin–orbit coupling brings. In trivalent americium, the usual kind, the orbital moment cancels the spin, so americium may really have no moment.", "r²SCAN puts the filled 5f levels of americium too high and the empty ones too low, so the real gap may be much wider than r²SCAN's, as it was by 1.5 to 2 eV in our tests of three dioxides.", "With spin–orbit coupling a gap in r²SCAN+rVV10 is usually too narrow, so it needn't be nearer the real one than the gap without.", "r²SCAN+rVV10 can choose the wrong magnetic order, or give one to a crystal that really has none."], "caution": "The crystal's structure or ground state is in some doubt; see the notes after the results.", "values": {"filled_shells": {"Rb 4p": {"electrons_per_atom": 6.0, "centre_eV": -9.69, "lower_mark_eV": -9.7, "upper_mark_eV": -9.5}, "Am 6d": {"electrons_per_atom": 1.9, "centre_eV": null, "lower_mark_eV": null, "upper_mark_eV": -2.9}, "Am 5f": {"electrons_per_atom": 6.3, "centre_eV": -0.63, "lower_mark_eV": -2.4, "upper_mark_eV": 0.0}, "Cl 3p": {"electrons_per_atom": 5.6, "centre_eV": -2.6, "lower_mark_eV": -3.4, "upper_mark_eV": -2.0}}, "shares_within_0.3_eV_of_the_valence_band_top_percent": {"Am 5f": 83, "Cl 3p": 15, "the rest": 2}, "shares_within_0.3_eV_of_the_conduction_band_bottom_percent": {"Am 5f": 87, "Cl 3p": 12, "the rest": 2}, "shares_of_the_highest_filled_state_percent": {"Am 5f": 80, "Cl 3p": 19, "the rest": 1}, "shares_of_the_lowest_empty_state_percent": {"Am 5f": 89, "Cl 3p": 9, "the rest": 2}, "other_spins_edge_below_the_valence_band_top_eV": 1.86, "other_spins_edge_above_the_conduction_band_bottom_eV": 2.55, "top_and_bottom_have_opposite_spins": false}, "structure": {"cell": {"a": 11.469}, "sites": [["Fr", "8c", 0.25, 0.25, 0.25], ["Rb", "4a", 0, 0, 0], ["Am", "4b", 0.5, 0.5, 0.5], ["Cl", "24e", 0.2658, 0, 0]], "relaxed_in": "r²SCAN+rVV10", "starting_structure": "a guess, made by putting other elements into another crystal's structure, with its cell estimated from like compounds, by learned potentials and a fit to DFT's volumes"}, "ground_state": {"method": "r²SCAN+rVV10", "program": "our DFT code", "energy_above_hull_meV_per_atom": 40, "magnetic_order": "ferromagnetic", "kind_of_order_is_decided_in_this_method": false}, "notes_on_the_results": {"notes": ["Part of Am 6d lies far down, among the s bands, which pull its lower mark down to −14.9 eV, and can pull its centre too, which comes out at −5.82 eV, so neither is given as a value.", "The highest energy at which Rb 4p holds most of the states is −9.63 eV, and the next band begins 2.65 eV above that.", "The remaining notes are on the crystal's structure and ground state.", "The magnetic order is undecided, since the lowest states are too close to rank with confidence. The spins lie 8.0 Å or more apart and hardly couple, so they would be paramagnetic at all but the lowest temperatures.", "A distortion to a lower symmetry strains the crystal by up to 1.5%, which is averaged out in the structure that is given."]}, "run_times": {"this_property": ["Our DFT code, r²SCAN+rVV10 single point with density of states (10 atoms, 5×5×5 k-mesh, 9×9×9 k-mesh for the density of states, spin-polarised): 97 s on 16 vCPUs (Intel Xeon)."]}}